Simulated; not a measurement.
{"formula": "Ba3In2Sn2", "space_group": "Immm", "property": "Bader charges", "method": {"name": "r²SCAN, with Bader's analysis of the density", "program": "our DFT code", "known_error": "In our tests on over 100 crystals, our DFT code's and VASP's mean charges of an element differed by 0.01 e in the median, and by about 0.3 e at most, in perchlorates, where our DFT code's match a calculation with all the electrons."}, "notes": ["A Bader charge is not an oxidation state: in a salt it's usually smaller, and in an alloy it also counts how the atoms share the space.", "Our own script averages the atoms' charges, and gives any maximum of the density on a bond between two like atoms of a non-metal or metalloid to those atoms.", "Electrons between the atoms, as in an electride, count as an atom's unless the density has a maximum there.", "The values leave out spin–orbit coupling."], "values": {"mean_charges_e": {"Ba": 1.22, "In": -0.55, "Sn": -1.28}, "mean_basin_volumes_Å3": {"Ba": 33.0, "In": 35.6, "Sn": 49.6}}, "structure": {"cell": {"a": 4.757, "b": 5.287, "c": 21.412}, "sites": [["Ba", "2a", 0, 0, 0], ["Ba", "4j", 0.5, 0, 0.1832], ["In", "4i", 0, 0, 0.4352], ["Sn", "4j", 0.5, 0, 0.3578]], "relaxed_in": "r²SCAN", "starting_structure": "a calculated one from the Alexandria database"}, "ground_state": {"method": "r²SCAN", "program": "our DFT code", "energy_above_hull_meV_per_atom": 18, "magnetic_order": "none"}, "run_times": {"this_property": ["Our DFT code, r²SCAN single point with Bader charges (7 atoms, 392 k-points): 29 s on 4 vCPUs (AMD EPYC)."]}}